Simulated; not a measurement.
{"formula": "TiPd5Cu4", "space_group": "P4/mmm", "property": "relaxed structure and formation energy", "method": {"name": "r²SCAN", "program": "dft", "known_error": "On alloys and other crystals with few anions or none in our tests, it missed measured formation enthalpies by 0.05 eV per atom and volumes by 1.5% on average. Its competing phases and elements may have used any of our builds. Put on one zero, their energies agreed within 0.13 meV per atom in nine of ten, but about one magnetic run in fifty ended in another state."}, "notes": ["A learned potential took the relaxation's first steps, and DFT finished it. No distortion of lower symmetry was looked for, except any that an order of spins or orbitals brings, so the crystal may be unstable against one.", "The hull is built from a list of measured and predicted phases of these elements, in the same method. Most of those were relaxed by a learned potential and then loosely by DFT, which in a few left the potential's cell as it was.", "In our tests the cohesive energies of 22 transition metals missed by 0.4 eV per atom on average, and a compound carries its elements' errors in proportion.", "The states at the Fermi level are averaged over about 0.1 eV.", "A label such as Pd1 counts that element's sites, in the structure's order.", "The formation energy is relative to ω-Ti (lower in r²SCAN than its usual form), fcc Pd (ferromagnetic in r²SCAN, unlike the real metal; the moments lower that metal by about 10 meV per Pd atom) and fcc Cu.", "Our list of phases has no other structure of this formula, so none was compared."], "caution": "Some of these results are doubtful; see the notes after them.", "values": {"formation_energy_eV_per_atom": -0.267, "energy_above_hull_meV_per_atom": 65, "cohesive_energy_eV_per_atom": 4.34, "band_gap_eV": 0.0, "states_at_fermi_level_per_eV_per_atom": 0.41, "unenhanced_sommerfeld_coefficient_mJ_per_K2_per_mol_of_atoms": 0.97, "density_g_per_cm3": 10.12, "volume_Å3_per_atom": 13.69, "magnetic_order": "none", "dimensions_of_bonding": 3, "is_polar": false, "nearest_neighbours_Å": {"Pd–Cu": 2.58, "Ti–Pd": 2.63}, "neighbours": {"Ti": "8 Pd at 2.63 Å, 2 Cu at 2.90 Å and 4 Ti at 3.12 Å", "Pd1": "8 Cu at 2.60 Å and 2 Pd at 2.81 Å", "Pd2": "4 Ti at 2.63 Å, 4 Cu at 2.64 Å and 6 Pd (1 at 2.81, 1 at 2.88 and 4 at 3.12 Å)", "Pd3": "8 Cu (4 at 2.58 and 4 at 2.62 Å) and 2 Pd at 2.81 Å", "Cu1": "8 Pd (4 at 2.58 and 4 at 2.64 Å), 1 Cu at 2.77 Å and 1 Ti at 2.90 Å", "Cu2": "8 Pd (4 at 2.60 and 4 at 2.62 Å) and 2 Cu at 2.77 Å"}, "lowest_mixture_of_other_formulas": [{"formula": "TiPd6Cu5", "space_group": "Cmmm", "share_of_atoms": 0.6, "formation_energy_eV_per_atom": -0.299, "structure_is_from": "OQMD"}, {"formula": "TiPd3", "space_group": "P6_3/mmc", "share_of_atoms": 0.2, "formation_energy_eV_per_atom": -0.658, "structure_is_from": "the Materials Project"}, {"formula": "PdCu3", "space_group": "P4/mmm", "share_of_atoms": 0.2, "formation_energy_eV_per_atom": -0.102, "structure_is_from": "the Materials Project"}], "energy_above_that_mixture_meV_per_atom": 65}, "structure": {"cell": {"a": 3.116, "c": 14.103}, "sites": [["Ti", "1a", 0, 0, 0], ["Pd", "1d", 0.5, 0.5, 0.5], ["Pd", "2h", 0.5, 0.5, 0.1021], ["Pd", "2h", 0.5, 0.5, 0.3011], ["Cu", "2g", 0, 0, 0.2056], ["Cu", "2g", 0, 0, 0.4017]], "relaxed_in": "r²SCAN", "before_relaxation": {"source": "a calculated one from the Alexandria database", "space_group": "P4/mmm", "cell": {"a": 3.159, "c": 14.207}, "sites": [["Ti", "1a", 0, 0, 0], ["Pd", "1d", 0.5, 0.5, 0.5], ["Pd", "2h", 0.5, 0.5, 0.1009], ["Pd", "2h", 0.5, 0.5, 0.3003], ["Cu", "2g", 0, 0, 0.2044], ["Cu", "2g", 0, 0, 0.4012]]}}, "notes_on_the_results": {"notes": ["In a separate calculation of its elastic constants at 0 K, a strain lowered the structure's energy, so it came out mechanically unstable. These values are for it undistorted.", "No lower state came from starting with parallel or opposed spins."]}, "run_times": {"relaxation_and_ground_state": ["The learned potential PET-MAD, first guess at the structure, which DFT may not use (10 atoms): 11 s on 4 vCPUs (Intel Xeon).", "r²SCAN single point, 9 runs: from 10 s (10 atoms, 256 k-points, light settings) to 40 s (20 atoms, 128 k-points, spin-polarised, light settings) on 4 vCPUs (Intel Xeon), summing to 3.5 min.", "r²SCAN single point (20 atoms, 128 k-points, spin-polarised, light settings): 15 s on 16 vCPUs (AMD EPYC).", "r²SCAN relaxation (10 atoms, 288 k-points, 5 steps): 20 s on 4 vCPUs (Intel Xeon).", "r²SCAN relaxation (10 atoms, 676 k-points, 5 steps): 14 s on 16 vCPUs (AMD EPYC).", "r²SCAN single point with band energies (10 atoms, 324 k-points, bands at 169 k-points): 11 s on 16 vCPUs (AMD EPYC).", "Together these used 27 vCPU-minutes."]}}